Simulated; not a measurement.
{"material": "amorphous SiO₂/largely crystalline HfO₂ with an oxide layer of 75% B and 25% Li", "family": "dipole layers between amorphous silica and largely crystalline hafnia", "design": {"dopant": "Li", "codopant": "B", "share": 75}, "added_cations_1e14_per_cm2": {"B": 5.44, "Li": 1.81}, "method": "Learned potentials made this structure. NEP89 quenched the two films, and PET-MAD relaxed them, and then, with every mass set to 25 u, melted the middle of the stack at 5000 K, held it at 3200 K for 4.5 ps, cooled it to 1400 K in 9 ps and then to 100 K, and relaxed it. r²SCAN at 500 eV (PAW, Γ point, dipole correction) then relaxed it for up to 12 steps, towards 0.12 eV/Å. Atoms tagged 0 stayed where the potentials put them, and those tagged 2 moved as one body. The undoped stacks' and crystalline oxides' values were calculated beforehand in the DFT code, with the same PAW files. A threshold shift is the vacuum step of a blank, which is the same stack with a layer of HfO₂, less this stack's.", "check_against_measurements": "This method missed its check: for six elements, differences between mean shifts were 0.32 V off, where 0.25 was allowed and predicting no change gives 0.44. That supports a large change's direction, and not its size. The other quantities are unchecked. No measured shift was compared for B. No measured shift was compared for Li.", "limits": "There is no silicon channel, gate metal or fixed charge, and the layer was put at the interface by hand. The potentials have no explicit long-range electrostatics. PET-MAD's energies favour large dipoles more than r²SCAN's do, so it probably exaggerates differences between layers. The slab's free faces can set its gap. The melt's height is fixed by an assumed volume for each oxide, which the added thickness mostly repeats.", "note": "This is one small glass. Its step scatters from glass to glass by 0.6 to 1.2 V, depending on the layer, so only the mean of many is a prediction. A state's shares are as the DFT code divides it among the atoms, and another division would give other shares.", "zero_of_the_shifts": "The blank only adds HfO₂ to HfO₂, which should shift nothing, yet its vacuum step lies 0.26 ± 0.05 V from that of the stack with no layer, for an unknown cause. So the zero of these shifts is unsure by about that much, and those from the blank were mostly more negative than the measured ones.", "threshold_shift_of_all_cells_V": {"mean": -0.619, "standard_error": 0.096, "cells": 128, "mean_from_the_stack_with_no_layer": -0.355}, "r2SCAN": {"vacuum_step_hafnia_less_silica_eV": -1.1, "slab_gap_eV": 4.286, "highest_filled_state_shares": {"O": 0.93, "Si": 0.0, "Hf": 0.03, "B": 0.02, "Li": 0.01}, "lowest_empty_state_shares": {"O": 0.37, "Si": 0.0, "Hf": 0.63, "B": 0.0, "Li": 0.0}, "threshold_shift_V": -0.239, "largest_force_left_eV_per_angstrom": 0.24, "dopants": {"B": {"effective_coordination_number": 3.07, "oxygen_bond_angstrom": 1.39, "share_of_its_oxygens_on_Si": 0.12, "share_of_its_oxygens_on_Hf": 0.76}, "Li": {"effective_coordination_number": 3.41, "oxygen_bond_angstrom": 1.998, "share_of_its_oxygens_on_Si": 0.38, "share_of_its_oxygens_on_Hf": 0.75}}, "Si_O_Si_bridges": 46, "oxygens_on_one_Si": 4, "O_O_bonds": 0}, "structure_from_the_learned_potentials": {"cell_angstrom": [10.5, 10.5, 29.0], "elements": "O Si O O O O Si O O O Si O O O Si O O Si O Si O Si O O O Si O Si Si O Si Si O O O O Si O O O O O Si O O O O O Si Si Si Si O O O O O O O O Si O O Si Si Si O O Si O Si O Hf O O O Hf Hf Hf O O O Hf Hf O O O Hf Hf O O Hf O O O O Hf O O Hf Hf Hf O O O O O O Hf O Hf O O O O O Hf O Hf Hf O Hf O Hf O O O O O O Hf O Hf O O O O O Hf Hf O O O O B B O O O O Li B Li O O O O O B B O B", "tags": "101011110110010110111010100010111101110000100001001010100100000101101100222222211122122112121111122112221122211121212121212121212211221212111211111111111111111111", "positions_angstrom": [[7.283, 1.644, 13.52], [9.276, 6.598, 9.06], [1.164, 10.054, 10.078], [2.996, 5.014, 5.344], [8.034, 2.397, 11.148], [8.544, 8.316, 12.543], [10.143, 4.609, 12.694], [0.089, 9.979, 12.456], [1.563, 6.036, 7.074], [8.611, 6.442, 10.52], [0.05, 0.241, 11.022], [9.256, 2.443, 7.628], [2.486, 1.594, 9.068], [6.497, 9.693, 14.212], [8.118, 1.306, 7.517], [9.072, 0.09, 10.411], [4.061, 5.214, 12.392], [5.619, 5.34, 8.615], [3.122, 0.683, 11.434], [2.626, 0.26, 9.98], [9.156, 3.445, 13.328], [3.418, 9.474, 7.598], [3.138, 2.869, 13.075], [8.483, 7.932, 8.542], [4.792, 0.906, 13.327], [4.455, 5.193, 6.046], [5.246, 6.572, 5.684], [1.819, 4.564, 6.411], [6.301, 0.406, 13.127], [4.248, 5.209, 7.704], [3.283, 1.268, 12.925], [0.817, 3.3, 10.463], [1.261, 4.742, 13.122], [10.222, 4.293, 11.122], [0.328, 7.123, 9.007], [6.602, 6.493, 12.213], [9.731, 8.991, 13.432], [2.282, 3.876, 10.876], [0.644, 3.569, 8.915], [4.739, 2.2, 7.761], [10.146, 8.079, 6.633], [4.772, 8.794, 7.022], [8.202, 6.806, 12.043], [6.522, 4.073, 8.095], [7.016, 1.912, 6.483], [3.622, 9.763, 9.2], [6.17, 6.789, 8.142], [6.643, 0.186, 11.502], [5.922, 2.996, 7.004], [5.887, 7.631, 6.769], [7.696, 0.957, 10.486], [8.675, 8.676, 7.117], [2.255, 0.617, 13.976], [8.685, 10.321, 7.165], [0.494, 1.822, 11.1], [0.257, 4.085, 6.308], [2.465, 3.141, 6.932], [9.234, 5.913, 12.933], [2.119, 8.528, 7.451], [7.323, 1.287, 8.932], [10.026, 3.853, 7.761], [3.101, 0.407, 6.865], [5.366, 3.873, 5.744], [5.639, 5.214, 11.838], [0.922, 7.451, 7.513], [7.738, 2.926, 12.656], [6.491, 3.972, 12.474], [9.201, 5.213, 8.162], [2.714, 4.25, 12.392], [5.471, 5.206, 10.215], [3.167, 1.871, 7.612], [7.318, 8.254, 6.279], [9.771, 2.448, 22.127], [8.416, 9.452, 23.587], [3.165, 5.948, 23.597], [8.416, 5.948, 23.589], [9.784, 5.947, 22.12], [7.114, 4.196, 23.226], [9.783, 9.45, 22.118], [9.948, 6.345, 19.818], [4.285, 9.514, 15.38], [4.044, 9.46, 19.957], [1.869, 7.698, 23.227], [7.121, 7.699, 23.218], [7.558, 6.385, 18.224], [8.357, 0.712, 21.637], [5.966, 2.45, 23.655], [0.09, 2.496, 18.227], [8.444, 7.774, 19.347], [3.107, 4.191, 21.646], [0.795, 2.259, 16.289], [1.861, 0.7, 23.234], [9.77, 6.217, 15.774], [1.574, 8.203, 18.664], [10.39, 4.615, 18.289], [9.287, 10.04, 14.599], [5.317, 9.483, 18.254], [0.713, 2.448, 23.657], [5.636, 4.196, 21.842], [8.169, 10.178, 16.206], [3.439, 4.24, 19.398], [4.531, 5.949, 22.125], [0.388, 4.196, 21.844], [5.976, 5.954, 23.647], [1.147, 0.625, 18.898], [9.557, 2.183, 19.952], [3.12, 7.701, 21.643], [5.635, 0.702, 21.842], [4.519, 2.45, 22.134], [4.418, 4.712, 17.805], [2.993, 1.016, 19.526], [4.545, 7.683, 17.984], [5.977, 9.447, 23.648], [6.949, 1.57, 18.459], [5.646, 7.7, 21.831], [3.919, 0.407, 17.823], [7.114, 0.701, 23.226], [8.486, 3.172, 17.464], [4.531, 9.45, 22.126], [2.965, 0.377, 15.882], [3.157, 2.451, 23.615], [0.37, 9.53, 17.976], [8.358, 4.19, 21.638], [8.54, 5.186, 16.973], [0.724, 5.952, 23.651], [1.992, 2.868, 18.934], [3.165, 9.452, 23.599], [4.308, 2.467, 20.01], [0.387, 0.703, 21.843], [3.106, 0.712, 21.648], [5.297, 6.038, 16.591], [1.726, 4.378, 15.97], [1.863, 4.196, 23.233], [8.408, 2.45, 23.606], [9.603, 9.469, 19.941], [0.398, 7.699, 21.834], [9.359, 0.629, 17.719], [8.371, 7.701, 21.633], [8.312, 0.629, 19.591], [3.139, 7.512, 19.556], [7.006, 9.349, 19.374], [0.723, 9.446, 23.65], [5.553, 7.571, 15.197], [0.104, 7.873, 14.193], [7.564, 2.129, 17.337], [5.611, 8.962, 15.23], [1.61, 6.693, 15.452], [3.131, 2.392, 15.965], [1.287, 9.938, 16.279], [9.076, 8.598, 17.507], [3.583, 7.624, 14.85], [2.356, 5.534, 15.647], [0.409, 0.81, 14.736], [1.774, 5.681, 19.394], [3.676, 5.726, 15.436], [7.424, 1.494, 16.15], [6.877, 5.036, 15.994], [4.308, 5.964, 20.095], [0.407, 5.55, 19.165], [0.264, 6.898, 15.161], [6.404, 9.329, 16.563], [1.949, 3.02, 16.053]]}, "structure_after_r2SCAN": {"cell_angstrom": [10.5, 10.5, 29.0], "elements": "O Si O O O O Si O O O Si O O O Si O O Si O Si O Si O O O Si O Si Si O Si Si O O O O Si O O O O O Si O O O O O Si Si Si Si O O O O O O O O Si O O Si Si Si O O Si O Si O Hf O O O Hf Hf Hf O O O Hf Hf O O O Hf Hf O O Hf O O O O Hf O O Hf Hf Hf O O O O O O Hf O Hf O O O O O Hf O Hf Hf O Hf O Hf O O O O O O Hf O Hf O O O O O Hf Hf O O O O B B O O O O Li B Li O O O O O B B O B", "tags": "101011110110010110111010100010111101110000100001001010100100000101101100222222211122122112121111122112221122211121212121212121212211221212111211111111111111111111", "positions_angstrom": [[7.548, 1.804, 13.492], [9.276, 6.598, 9.06], [1.242, 10.133, 10.237], [2.996, 5.014, 5.344], [8.141, 2.571, 11.078], [8.636, 8.459, 12.522], [10.272, 4.816, 12.661], [0.092, 10.268, 12.563], [1.563, 6.036, 7.074], [8.628, 6.499, 10.533], [0.14, 0.444, 11.087], [9.256, 2.443, 7.628], [2.486, 1.594, 9.068], [6.58, 9.927, 14.102], [8.118, 1.306, 7.517], [9.211, 0.285, 10.379], [4.176, 5.298, 12.409], [5.619, 5.34, 8.615], [3.299, 0.734, 11.444], [2.703, 0.3, 10.024], [9.321, 3.627, 13.26], [3.418, 9.474, 7.598], [3.07, 2.976, 12.972], [8.483, 7.932, 8.542], [5.043, 1.347, 13.22], [4.455, 5.193, 6.046], [5.246, 6.572, 5.684], [1.819, 4.564, 6.411], [6.478, 0.653, 13.087], [4.248, 5.209, 7.704], [3.485, 1.427, 12.896], [0.901, 3.464, 10.464], [1.377, 4.962, 13.071], [10.334, 4.512, 11.08], [0.328, 7.123, 9.007], [6.666, 6.631, 12.225], [9.796, 9.127, 13.436], [2.369, 4.082, 10.797], [0.644, 3.569, 8.915], [4.739, 2.2, 7.761], [10.146, 8.079, 6.633], [4.772, 8.794, 7.022], [8.269, 6.935, 12.05], [6.522, 4.073, 8.095], [7.016, 1.912, 6.483], [3.622, 9.763, 9.2], [6.17, 6.789, 8.142], [6.79, 0.337, 11.49], [5.922, 2.996, 7.004], [5.887, 7.631, 6.769], [7.807, 1.103, 10.468], [8.675, 8.676, 7.117], [2.668, 0.698, 14.072], [8.685, 10.321, 7.165], [0.627, 2.005, 11.16], [0.257, 4.085, 6.308], [2.465, 3.141, 6.932], [9.342, 6.1, 12.946], [2.119, 8.528, 7.451], [7.323, 1.287, 8.932], [10.026, 3.853, 7.761], [3.101, 0.407, 6.865], [5.366, 3.873, 5.744], [5.741, 5.321, 11.843], [0.922, 7.451, 7.513], [7.914, 3.096, 12.61], [6.641, 4.114, 12.468], [9.201, 5.213, 8.162], [2.788, 4.409, 12.336], [5.536, 5.261, 10.223], [3.167, 1.871, 7.612], [7.318, 8.254, 6.279], [10.323, 3.047, 22.3], [8.968, 10.051, 23.76], [3.718, 6.547, 23.77], [8.968, 6.546, 23.762], [10.336, 6.546, 22.293], [7.667, 4.794, 23.399], [10.336, 10.048, 22.292], [10.5, 6.957, 19.968], [4.693, 10.004, 15.692], [4.629, 10.065, 20.097], [2.421, 8.297, 23.4], [7.673, 8.298, 23.392], [8.064, 6.946, 18.407], [8.91, 1.311, 21.81], [6.518, 3.049, 23.828], [0.686, 3.072, 18.42], [8.93, 8.345, 19.531], [3.66, 4.789, 21.819], [1.637, 2.663, 16.631], [2.413, 1.299, 23.407], [10.252, 6.646, 15.833], [2.217, 8.764, 18.753], [10.986, 5.211, 18.456], [9.437, 10.043, 14.727], [5.811, 10.082, 18.282], [1.266, 3.047, 23.83], [6.189, 4.795, 22.015], [8.783, 10.649, 16.448], [3.976, 4.814, 19.615], [5.084, 6.547, 22.298], [0.94, 4.795, 22.017], [6.528, 6.552, 23.82], [1.72, 1.164, 19.118], [10.106, 2.771, 20.118], [3.672, 8.299, 21.816], [6.188, 1.301, 22.016], [5.072, 3.048, 22.307], [4.915, 5.206, 17.988], [3.556, 1.589, 19.708], [5.135, 8.236, 18.164], [6.529, 10.046, 23.822], [7.569, 2.146, 18.468], [6.199, 8.299, 22.004], [4.368, 0.996, 17.94], [7.666, 1.3, 23.399], [9.16, 3.719, 17.532], [5.083, 10.049, 22.3], [3.338, 0.915, 16.034], [3.709, 3.05, 23.788], [0.92, 10.071, 18.221], [8.91, 4.788, 21.811], [9.07, 5.737, 17.158], [1.276, 6.551, 23.824], [2.531, 3.435, 19.225], [3.717, 10.05, 23.772], [4.882, 3.043, 20.189], [0.94, 1.302, 22.016], [3.659, 1.311, 21.821], [5.821, 6.534, 16.822], [2.277, 4.807, 15.908], [2.415, 4.794, 23.406], [8.96, 3.049, 23.779], [10.117, 10.048, 20.124], [0.95, 8.298, 22.007], [9.944, 1.176, 17.954], [8.923, 8.299, 21.806], [8.841, 1.233, 19.742], [3.736, 8.1, 19.733], [7.524, 9.964, 19.416], [1.276, 10.044, 23.823], [6.022, 8.062, 15.478], [0.388, 8.099, 14.019], [8.244, 2.67, 17.362], [6.015, 9.445, 15.341], [2.057, 7.076, 15.235], [3.777, 2.867, 15.746], [1.626, 10.415, 16.404], [9.636, 9.104, 17.727], [4.037, 8.132, 15.087], [2.858, 6.002, 15.642], [0.975, 0.207, 14.545], [2.333, 6.288, 19.6], [4.166, 6.302, 15.686], [8.195, 2.009, 16.18], [7.407, 5.535, 16.213], [4.886, 6.545, 20.267], [0.976, 6.158, 19.338], [0.688, 7.234, 15.061], [6.943, 9.986, 16.587], [2.621, 3.486, 16.08]]}, "run_times": ["melt and quench of 2 cells with the learned potential PET-MAD, 64 runs (162 atoms): 2,270 to 5,914 s each on 4 vCPUs (AMD EPYC, Intel Xeon).", "r²SCAN relaxation, 128 runs (162 atoms): 100 to 643 s each on 16 vCPUs (AMD EPYC, Intel Xeon).", "HSE06 single point, 4 runs (162 atoms): 391 to 588 s each on 16 vCPUs (AMD EPYC)."]}